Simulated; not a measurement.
{"formula": "AgSn2SeS3", "space_group": "R-3m", "property": "Bader charges", "method": {"name": "r²SCAN+rVV10, with Bader's analysis of the density", "program": "our DFT code", "known_error": "In our tests on over 100 crystals, our DFT code's and VASP's mean charges of an element differed by 0.01 e in the median, and by about 0.3 e at most, in perchlorates, where our DFT code's match a calculation with all the electrons."}, "notes": ["Sites are numbered by element in the order of the structure's list, and are given only where an element's atoms differ by 0.05 e or more.", "A Bader charge is not an oxidation state: in a salt it's usually smaller, and in an alloy it also counts how the atoms share the space.", "Our own script averages the atoms' charges, and gives any maximum of the density on a bond between two like atoms of a non-metal or metalloid to those atoms.", "Electrons between the atoms, as in an electride, count as an atom's unless the density has a maximum there.", "The values leave out spin–orbit coupling."], "values": {"mean_charges_e": {"Ag": 0.45, "Sn": 1.44, "Se": -0.72, "S": -0.87}, "charges_of_unlike_sites_e": {"Sn1": 1.29, "Sn2": 1.49}, "mean_basin_volumes_Å3": {"Ag": 22.3, "Sn": 17.0, "Se": 31.4, "S": 26.3}}, "structure": {"cell": {"a": 7.787, "c": 19.025}, "sites": [["Ag", "6c", 0, 0, 0.3943], ["Sn", "3a", 0, 0, 0], ["Sn", "9d", 0.5, 0, 0.5], ["Se", "6c", 0, 0, 0.2509], ["S", "18h", 0.1564, 0.8436, 0.0916]], "relaxed_in": "r²SCAN+rVV10", "starting_structure": "a calculated one from the Alexandria database"}, "ground_state": {"method": "r²SCAN+rVV10", "program": "our DFT code", "energy_above_hull_meV_per_atom": 54, "magnetic_order": "none"}, "run_times": {"this_property": ["Our DFT code, r²SCAN+rVV10 single point with Bader charges (14 atoms, 7×7×7 k-mesh): 15 s on 16 vCPUs (AMD EPYC)."]}}